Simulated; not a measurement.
{"formula": "VAsTe", "space_group": "Immm", "property": "relaxed structure and formation energy", "method": {"name": "r²SCAN", "program": "dft", "known_error": "On magnetic metals in our tests, it missed measured formation enthalpies by 0.08 eV per atom and volumes by 2% on average. Its competing phases and elements may have used any of our builds. Put on one zero, their energies agreed within 0.13 meV per atom in nine of ten, but about one magnetic run in fifty ended in another state."}, "notes": ["A learned potential took the relaxation's first steps, and DFT finished it. No distortion of lower symmetry was looked for, except any that an order of spins or orbitals brings, so the crystal may be unstable against one.", "The values with spin–orbit coupling rest on a further run, with no atom moved and the spins started along c. All the others leave it out.", "The hull is built from a list of measured and predicted phases of these elements, in the same method. Most of those were relaxed by a learned potential and then loosely by DFT, which in a few left the potential's cell as it was.", "In our tests the cohesive energies of 22 transition metals missed by 0.4 eV per atom on average, and a compound carries its elements' errors in proportion.", "The states at the Fermi level are averaged over about 0.1 eV.", "Our list of phases has no other structure of this formula, so none was compared.", "r²SCAN can give a metal moments that are too large, or that the real one lacks, and can choose the wrong order."], "caution": "Some of these results are doubtful; see the notes after them.", "structure": {"cell": {"a": 3.514, "b": 5.503, "c": 12.402}, "sites": [["V", "4i", 0, 0, 0.3758], ["As", "4g", 0, 0.2752, 0], ["Te", "4j", 0.5, 0, 0.2046]], "relaxed_in": "r²SCAN", "before_relaxation": {"source": "a calculated one from the Alexandria database", "space_group": "Immm", "cell": {"a": 3.543, "b": 5.297, "c": 12.433}, "sites": [["V", "4i", 0, 0, 0.382], ["As", "4g", 0, 0.2579, 0], ["Te", "4j", 0.5, 0, 0.2091]]}}, "values": {"formation_energy_eV_per_atom": -0.345, "energy_above_hull_meV_per_atom": 144, "cohesive_energy_eV_per_atom": 3.62, "band_gap_eV": 0.0, "states_at_fermi_level_per_eV_per_atom": 0.31, "unenhanced_sommerfeld_coefficient_mJ_per_K2_per_mol_of_atoms": 0.73, "density_g_per_cm3": 7.02, "volume_Å3_per_atom": 19.99, "magnetic_order": "antiferromagnetic", "kind_of_order_is_decided_in_this_method": true, "net_moment_μB_per_formula_unit": 0.0, "formation_energy_with_spin_orbit_eV_per_atom": -0.343, "band_gap_with_spin_orbit_eV": 0.0, "states_at_fermi_level_with_spin_orbit_per_eV_per_atom": 0.3, "dimensions_of_bonding": 3, "is_polar": false, "nearest_neighbours_Å": {"As–As": 2.47, "V–As": 2.64, "V–Te": 2.76}, "neighbours": {"V": "4 As at 2.64 Å, 4 Te (2 at 2.76 and 2 at 2.93 Å) and 1 V at 3.08 Å", "As": "1 As at 2.47 Å and 4 V at 2.64 Å", "Te": "4 V (2 at 2.76 and 2 at 2.93 Å)"}, "lowest_mixture_of_other_formulas": [{"formula": "VTe2", "space_group": "Pa-3", "share_of_atoms": 0.5, "formation_energy_eV_per_atom": -0.54, "structure_is_by_analogy": true}, {"formula": "VAs", "space_group": "Cmcm", "share_of_atoms": 0.333, "formation_energy_eV_per_atom": -0.658, "structure_is_from": "the Materials Project"}, {"formula": "As", "share_of_atoms": 0.167}], "energy_above_that_mixture_meV_per_atom": 144}, "notes_on_the_results": {"notes": ["Through its 4 As and 4 Te, V shares faces with 3 V, edges with 6 V, and corners with 2 V.", "The formation energy is relative to bcc V, black As (not its usual form) and trigonal Te.", "In its magnetic order, a distortion strains the crystal by up to 0.4% and shifts atoms by up to 0.04 Å, which is averaged out in the structure that is given."]}, "run_times": {"relaxation_and_ground_state": ["The learned potential PET-OMat, first guess at the structure, which DFT may not use (6 atoms): 14 s on 4 vCPUs (AMD EPYC).", "r²SCAN single point, 6 runs (6 atoms): from 12 s (432 k-points, light settings) to 39 s (768 k-points, spin-polarised) on 4 vCPUs (Intel Xeon), summing to 2.2 min.", "r²SCAN single point, 11 runs (12 atoms, spin-polarised): from 5 s (216 k-points, light settings) to 34 s (240 k-points, light settings) on 16 vCPUs, summing to 2.9 min.", "r²SCAN relaxation, 10 runs (spin-polarised): from 10 s (6 atoms, 432 k-points, 9 steps) to 40 s (12 atoms, 216 k-points, 6 steps) on 16 vCPUs, summing to 3.3 min.", "r²SCAN single point with band energies (12 atoms, 480 k-points, bands at 277 k-points, spin-polarised): 30 s on 16 vCPUs (AMD EPYC).", "r²SCAN single point with density of states (12 atoms, 108 k-points, 864-point k-mesh for the density of states, spin-polarised): 24 s on 16 vCPUs (AMD EPYC).", "r²SCAN+SOC single point with density of states (12 atoms, 108 k-points, 864-point k-mesh for the density of states): 82 s on 16 vCPUs (AMD EPYC).", "Together these used 2.4 vCPU-hours."]}}